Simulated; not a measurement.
{"formula": "RhB", "space_group": "P6_3/mmc", "property": "Seebeck coefficient against doping and temperature", "of": {"carriers": "electrons"}, "method": {"name": "Boltzmann equation at a constant relaxation time, on r²SCAN's bands with spin–orbit coupling", "program": "The DFT code and BoltzTraP2 26.3.1", "known_error": "In our tests on six undoped semimetals at 300 K, it had the wrong sign in four, and missed the measured coefficients by 9 to 177 μV/K. In later tests with the DFT code on ScAs and WSi₂, whose bands overlap by over 1 eV, it had the right signs, and missed their small coefficients by up to 7 μV/K. Our only test on a doped crystal whose bands overlap by over 0.1 eV in r²SCAN was Cu₃SbSe₄, which is really a semiconductor, and there it missed measured coefficients by up to 340 μV/K."}, "notes": ["Each mass is that of one parabolic band with as many electrons and the same conductivity or Seebeck coefficient. Those are of the electrons alone, and count the undoped crystal's own among them.", "The values without an axis are for grains of all orientations side by side.", "While one sign of carrier conducts, the coefficient depends on how the relaxation time changes with energy, and not on its length. The second set of values has scattering in proportion to the density of states, which in doped crystals missed measurements by more, nearly always falling short, and sometimes had the wrong sign. Among undoped semimetals it had the measured sign in CoSi, NbP, NbAs, TaAs and ScAs, but on r²SCAN's bands not in Fe₂VAl.", "Doping only moves the Fermi level in the static crystal's bands, which is crude at 10²¹ per cm³. Phonon drag and polarons are left out, and whether the crystal can be so doped or so heated isn't calculated."], "caution": "Some of these results are doubtful; see the notes after them.", "values": {"net_doping_per_cm3": [1e+18, 1e+19, 1e+20, 1e+21], "seebeck_coefficient_microvolt_per_K": {"300 K": [0, 0, 0, 0], "600 K": [0, 0, 0, 0], "900 K": [0, 0, 0, 0]}, "seebeck_coefficient_with_scattering_by_density_of_states_microvolt_per_K": {"300 K": [0, 0, 0, 2], "600 K": [1, 1, 1, 2], "900 K": [1, 1, 1, 2]}, "seebeck_coefficient_by_axis_microvolt_per_K": {"a": {"300 K": [1, 1, 1, 2], "600 K": [3, 3, 3, 3], "900 K": [5, 5, 5, 5]}, "c": {"300 K": [-2, -2, -2, -2], "600 K": [-4, -4, -4, -4], "900 K": [-7, -7, -7, -7]}}, "conductivity_over_relaxation_time_1e18_per_ohm_m_s": {"300 K": [470, 470, 470, 470], "600 K": [470, 470, 470, 470], "900 K": [470, 470, 470, 470]}, "conductivity_over_relaxation_time_by_axis_1e18_per_ohm_m_s": {"a": {"300 K": [430, 430, 430, 420], "600 K": [430, 430, 430, 420], "900 K": [430, 430, 430, 420]}, "c": {"300 K": [560, 560, 560, 570], "600 K": [560, 560, 560, 570], "900 K": [560, 560, 560, 570]}}, "undoped_seebeck_coefficient_microvolt_per_K": {"300 K": 0, "600 K": 0, "900 K": 0}, "undoped_seebeck_coefficient_with_scattering_by_density_of_states_microvolt_per_K": {"300 K": 0, "600 K": 1, "900 K": 1}, "undoped_seebeck_coefficient_by_axis_microvolt_per_K": {"a": {"300 K": 1, "600 K": 3, "900 K": 5}, "c": {"300 K": -2, "600 K": -4, "900 K": -7}}, "undoped_conductivity_over_relaxation_time_1e18_per_ohm_m_s": {"300 K": 470, "600 K": 470, "900 K": 470}, "undoped_conductivity_over_relaxation_time_by_axis_1e18_per_ohm_m_s": {"a": {"300 K": 430, "600 K": 430, "900 K": 430}, "c": {"300 K": 560, "600 K": 560, "900 K": 560}}, "undoped_carriers_of_each_sign_per_cm3": {"300 K": 3e+21, "600 K": 3e+21, "900 K": 3.1e+21}, "fermi_level_above_the_conduction_band_bottom_eV": {"300 K": [0.79, 0.79, 0.8, 0.87], "600 K": [0.79, 0.79, 0.8, 0.87], "900 K": [0.79, 0.79, 0.8, 0.87]}, "conductivity_mass_in_electron_masses": {"300 K": [0.49, 0.49, 0.49, 0.52], "600 K": [0.49, 0.49, 0.5, 0.53], "900 K": [0.5, 0.5, 0.5, 0.53]}, "seebeck_mass_in_electron_masses": {"300 K": [0.69, 0.69, 0.69, 0.72], "600 K": [0.73, 0.73, 0.73, 0.76], "900 K": [0.77, 0.77, 0.77, 0.8]}, "overlap_of_these_bands_eV": 1.8}, "structure": {"cell": {"a": 3.361, "c": 4.129}, "sites": [["Rh", "2c", "1/3", "2/3", 0.25], ["B", "2a", 0, 0, 0]], "relaxed_in": "r²SCAN", "starting_structure": "a calculated one from the Materials Project"}, "ground_state": {"method": "r²SCAN", "program": "dft", "energy_above_hull_meV_per_atom": 0, "magnetic_order": "none"}, "notes_on_the_results": {"notes": ["The undoped crystal's own electrons and holes change the coefficient by 10 μV/K or more up to 10²¹ per cm³ at 300 K, up to 10²¹ at 600 K and up to 10²¹ at 900 K, and the second set's often at heavier doping and lower temperature too. Those values hang on the overlap, and on giving electrons and holes the same relaxation time. r²SCAN can close a real gap. HSE06 gives these bands no gap.", "The bands have an overlap of 1.80 eV, against an overlap of 1.78 eV without spin–orbit coupling. A narrow gap or an overlap can change much with the method, and these results with it.", "Within 0.3 eV of their bottom, the conduction bands have minima at K (2 valleys). Valleys with a barrier of under 15 meV between them count as one.", "BoltzTraP2 interpolated the bands from 590 k-points that symmetry leaves distinct, and misses further points in and around the overlap by about 7 meV.", "If the real crystal has a gap, even HSE06 may leave it too narrow or closed, since the structure was relaxed without one, which can move the bonds that set it.", "The undoped values hang on the overlap, and the coefficient above all on the assumption that electrons and holes have the same relaxation time.", "No doping that was calculated gives the coefficient the carriers' own sign, so they have no power factor.", "The remaining notes are on the crystal's structure and ground state.", "Learned potentials relaxed some other structures of this formula and put them higher, and DFT didn't calculate them, so one may still be lower."]}, "run_times": {"this_property": ["r²SCAN+SOC single point with band energies (4 atoms, 1,440 k-points, bands at 80 k-points): 13 s on 4 vCPUs (AMD EPYC).", "r²SCAN+SOC single point with band energies, 2 runs (4 atoms, 1,440 k-points): 9 s (bands at 259 k-points) and 15 s (bands at 287 k-points) on 16 vCPUs (AMD EPYC).", "BoltzTraP2, band interpolation and Boltzmann transport (4 atoms, 6 bands, 590 irreducible k-points): 20 s on 4 vCPUs (AMD EPYC).", "BoltzTraP2, band interpolation and search for valleys (4 atoms, 6 bands, 590 irreducible k-points): 14 s on 4 vCPUs (AMD EPYC).", "Together these used 9.5 vCPU-minutes."]}}